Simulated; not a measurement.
{"formula": "U2RuC2", "space_group": "I4/mmm", "property": "phonon-limited electrical resistivity", "method": {"name": "An attempt at harmonic phonons and their coupling to each spin's electrons by linear response in PBEsol, without spin–orbit coupling", "program": "dft", "known_error": "It leaves out magnons and disorder of the spins, and in our tests it gave 0.24 to 0.79 times the measured resistivities of seven magnets that are ordered at 300 K, and Fe's current a polarisation of 21%, against 77% measured in a film (arXiv:2412.20531), but no crystal in those tests has f electrons among its bands."}, "notes": ["It's in PBEsol since we don't run r²SCAN's linear response on magnets.", "The remaining notes are on the crystal's structure and ground state.", "A partly filled 5f shell has several states in r²SCAN, and a calculation can end in one that is up to 0.1 eV per atom above the lowest, with another gap and another ranking of the magnetic orders. In our tests, r²SCAN's volumes for metals with moments on uranium ran from 4% too small to 7% too large. In our tests against measurement, r²SCAN bound uranium's carbides too weakly, by 0.05 to 0.3 eV per atom, and most where they have least carbon.", "DFT can miss strong correlation in the 5f bands of uranium, so the real states at the Fermi level may be quite different.", "r²SCAN can give a metal moments that are too large, or that the real one lacks, and can choose the wrong order."], "caution": "The crystal's structure or ground state is in some doubt; see the notes after the results.", "structure": {"cell": {"a": 3.429, "c": 12.67}, "sites": [["U", "4e", 0, 0, 0.3551], ["Ru", "2a", 0, 0, 0], ["C", "4e", 0, 0, 0.1713]], "relaxed_in": "r²SCAN", "starting_structure": "a calculated one from the Materials Project"}, "values": {"resistivity_300K_microohm_cm": null}, "ground_state": {"method": "r²SCAN", "program": "dft", "energy_above_hull_meV_per_atom": 0, "magnetic_order": "antiferromagnetic"}, "notes_on_the_results": {"notes": ["No value is given. PBEsol loses its moments, so the response would be of another state than the ground state's. Either state may be the real one. PBEsol treats the f electrons of U as ordinary band electrons, which is wrong where they are nearly localised.", "The remaining notes are on the crystal's structure and ground state.", "The ground state's moments on uranium are the spins alone, without the orbital moments that spin–orbit coupling brings. The real moments on uranium, and their order, may be quite different, and in many such metals they vanish."]}, "run_times": {"this_property": ["PBEsol single point, 2 runs (10 atoms): 8 s (600 k-points) and 13 s (64 k-points, spin-polarised) on 4 vCPUs (Intel Xeon).", "PBEsol single point (10 atoms, 600 k-points, spin-polarised): 4 s on one H100 GPU.", "PBEsol relaxation (10 atoms, 256 k-points, spin-polarised, 8 steps): 46 s on 16 vCPUs (AMD EPYC).", "Together these used 14 vCPU-minutes and 4 s of an H100."]}}